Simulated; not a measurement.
{"material": "amorphous Sc₀.₆Ti₀.₄O₁.₇ on GaN", "family": "amorphous insulators on GaN and silicon carbide", "design": {"channel": "GaN", "host": "Sc", "guest": "Ti", "share": 0.4, "nitrogen": 0}, "what": "one cell of amorphous Sc₀.₆Ti₀.₄O₁.₇", "formula": "Sc24Ti16O68", "method": "Quenched from the melt with the learned potential PET-MAD, which also gave the vibrations, and relaxed with its cell in r²SCAN (our DFT code). The gap with vibrations is from one snapshot, so its difference from the gap at rest is noisy. A gap is at Γ. It passes over one filled level for every 20 anions, and up to as many empty ones that are spread over fewer than ten atoms. The optical permittivity is from r²SCAN in VASP.", "check_against_measurements": {"summary": "Barriers for holes were compared with 18 photoemission values from three groups, mostly of simple oxides on GaN. A change of insulator within one group's values was 0.63 eV off, against 1.03 eV for predicting no change, but among the metal oxides alone it was hardly better than predicting no change. Barriers for electrons failed the same check (1.6 eV off, no better than no change), and oxynitrides, the interface's own dipole and the other properties are unchecked.", "properties": {"barrier for holes": {"bar": "missed, with an error in a change of 0.63 eV, where 0.5 was allowed and predicting no change gives 1.03", "least_change_taken_as_resolved": "0.65 eV"}}, "failed": {"barrier for electrons": "an error in a change of 1.63 eV, against a bar of 0.50 and 1.60 for predicting no change"}}, "known_limit": "Against 12 measured cases on GaN and SiC, ten of this method's conduction edges were within about 0.8 eV, as often high as low. MgO's was about 3 eV too low, and that of an oxide of Al and Ti 1.5 eV too high. So a change in the barrier for electrons between insulators was no better than predicting none.", "caveats": ["By our own rule, a cell is partly crystallised if its cations' strongest Bragg peak is over half a perfect crystal's. Glassy ones have 0.15 to 0.4 of it, and some lie between.", "The hybrid's gaps of these glasses can miss those of real films by about 2 eV either way. Silica's is 9.9 eV against a measured 8.9 (Afanas'ev and Stesmans, 2000), and MgO's barriers on GaN are 2.3 eV for holes and 0.1 for electrons, against a measured 1.2 and 2.8 (Supardan and colleagues, 2019)."], "quench_ps": 13.8, "partly_crystallised": false, "density_g_cm3": 3.456, "optical_permittivity_zz": 4.096, "gap_ev": {"r2scan": 3.549, "hse06": 4.762, "dielectric_dependent_pbe0": 5.475, "dielectric_dependent_pbe0_with_vibrations": 5.207}, "cations": {"Sc": {"anions_around": 5.833, "median_bond_angstrom": 2.112}, "Ti": {"anions_around": 5.25, "median_bond_angstrom": 1.93}}, "largest_force_left_ev_angstrom": 0.029, "structure_from_learned_potential": {"lattice_angstrom": [[11.261, 0.0, 0.0], [0.0, 11.261, 0.0], [0.0, 0.0, 11.261]], "sites_fractional": [["O", 0.6286, 0.0513, 0.9872], ["O", 0.6225, 0.8008, 0.9634], ["O", 0.7585, 0.938, 0.1757], ["O", 0.6273, 0.5654, 0.2554], ["O", 0.482, 0.7955, 0.1354], ["O", 0.2244, 0.4596, 0.4305], ["Ti", 0.2385, 0.0507, 0.373], ["Ti", 0.4174, 0.1659, 0.6503], ["Sc", 0.8037, 0.5748, 0.607], ["O", 0.3413, 0.3078, 0.6015], ["Sc", 0.2961, 0.4262, 0.7228], ["O", 0.901, 0.603, 0.8633], ["O", 0.4842, 0.5152, 0.4601], ["Ti", 0.5139, 0.4796, 0.1207], ["Ti", 0.9457, 0.756, 0.8093], ["O", 0.7564, 0.4265, 0.4914], ["Sc", 0.6715, 0.7897, 0.1556], ["Ti", 0.1246, 0.1686, 0.8011], ["O", 0.9391, 0.455, 0.6527], ["O", 0.2152, 0.3536, 0.1694], ["Sc", 0.6232, 0.4106, 0.3694], ["Sc", 0.0667, 0.3494, 0.0637], ["Sc", 0.5679, 0.6883, 0.4103], ["O", 0.4461, 0.4092, 0.2566], ["O", 0.8474, 0.1387, 0.3196], ["O", 0.0048, 0.3697, 0.4439], ["Sc", 0.318, 0.6052, 0.4685], ["O", 0.3075, 0.1418, 0.0754], ["O", 0.1041, 0.1374, 0.4013], ["O", 0.0053, 0.1277, 0.7009], ["Sc", 0.3371, 0.8376, 0.225], ["O", 0.6629, 0.2858, 0.9081], ["O", 0.1568, 0.328, 0.7826], ["O", 0.4724, 0.3322, 0.0492], ["Ti", 0.8554, 0.2582, 0.209], ["O", 0.6322, 0.0431, 0.3978], ["Sc", 0.3828, 0.3575, 0.4267], ["O", 0.3691, 0.6038, 0.646], ["O", 0.5076, 0.1622, 0.206], ["Sc", 0.1537, 0.0516, 0.0494], ["O", 0.173, 0.6911, 0.5288], ["O", 0.544, 0.8411, 0.5447], ["O", 0.0928, 0.1945, 0.962], ["Ti", 0.532, 0.5772, 0.6954], ["Sc", 0.6155, 0.2141, 0.0772], ["Sc", 0.3804, 0.891, 0.5078], ["Sc", 0.8863, 0.9912, 0.7241], ["O", 0.8517, 0.0911, 0.868], ["O", 0.5641, 0.2289, 0.6697], ["O", 0.6404, 0.6521, 0.5744], ["Ti", 0.1979, 0.6554, 0.9823], ["O", 0.8867, 0.8741, 0.8897], ["Sc", 0.0029, 0.0443, 0.275], ["Ti", 0.4599, 0.7345, 0.9756], ["O", 0.652, 0.5067, 0.0192], ["O", 0.3092, 0.2159, 0.3338], ["O", 0.3886, 0.7416, 0.3781], ["O", 0.0256, 0.2237, 0.1997], ["O", 0.1278, 0.5066, 0.9779], ["O", 0.7017, 0.3394, 0.216], ["O", 0.2019, 0.9234, 0.4664], ["O", 0.9345, 0.3567, 0.92], ["Sc", 0.2248, 0.7056, 0.716], ["Sc", 0.8789, 0.3187, 0.5574], ["O", 0.3073, 0.8661, 0.684], ["O", 0.788, 0.2796, 0.7233], ["O", 0.9525, 0.9061, 0.374], ["O", 0.4761, 0.4314, 0.7629], ["O", 0.6875, 0.7872, 0.3373], ["Ti", 0.6271, 0.3421, 0.7614], ["O", 0.4002, 0.0761, 0.5196], ["Sc", 0.8357, 0.9984, 0.0276], ["Ti", 0.3164, 0.972, 0.8037], ["O", 0.6864, 0.5004, 0.7399], ["O", 0.6801, 0.9361, 0.7577], ["Ti", 0.5043, 0.1143, 0.3631], ["O", 0.9205, 0.4156, 0.1651], ["O", 0.4124, 0.8876, 0.9201], ["O", 0.5431, 0.6673, 0.8227], ["O", 0.1754, 0.9943, 0.881], ["Ti", 0.5719, 0.9559, 0.8804], ["O", 0.1885, 0.9871, 0.2311], ["O", 0.3201, 0.6737, 0.8772], ["Sc", 0.1292, 0.3038, 0.3325], ["O", 0.9406, 0.6518, 0.5127], ["Ti", 0.3569, 0.2631, 0.1595], ["O", 0.7971, 0.9199, 0.5602], ["O", 0.7906, 0.7275, 0.7219], ["O", 0.2293, 0.7498, 0.1063], ["O", 0.0033, 0.8491, 0.6792], ["O", 0.4676, 0.0473, 0.7787], ["Sc", 0.7723, 0.9446, 0.3624], ["Sc", 0.7214, 0.6378, 0.9053], ["Ti", 0.825, 0.2463, 0.8817], ["Sc", 0.0324, 0.8137, 0.5029], ["O", 0.4197, 0.5883, 0.0577], ["Sc", 0.7748, 0.5198, 0.1496], ["O", 0.7887, 0.6793, 0.078], ["O", 0.3977, 0.9735, 0.3318], ["O", 0.8065, 0.1892, 0.069], ["O", 0.5361, 0.2667, 0.4295], ["O", 0.9905, 0.0007, 0.1013], ["Ti", 0.6855, 0.8321, 0.6309], ["Sc", 0.0647, 0.5233, 0.5313], ["O", 0.1045, 0.7247, 0.8622], ["Sc", 0.0245, 0.4748, 0.82], ["O", 0.1526, 0.5383, 0.7006], ["O", 0.273, 0.1242, 0.7316]]}, "structure_after_r2scan": {"lattice_angstrom": [[11.46, -0.027, -0.051], [-0.027, 11.434, -0.266], [-0.051, -0.266, 10.759]], "sites_fractional": [["O", 0.6335, 0.0486, 0.9997], ["O", 0.6219, 0.7965, 0.9623], ["O", 0.7662, 0.9342, 0.1808], ["O", 0.6212, 0.5626, 0.2549], ["O", 0.488, 0.7816, 0.1413], ["O", 0.2339, 0.4499, 0.4336], ["Ti", 0.2412, 0.0547, 0.384], ["Ti", 0.4029, 0.1603, 0.6772], ["Sc", 0.8105, 0.5723, 0.604], ["O", 0.3333, 0.2987, 0.6175], ["Sc", 0.3025, 0.4391, 0.7303], ["O", 0.8922, 0.6048, 0.8466], ["O", 0.4886, 0.514, 0.4792], ["Ti", 0.5132, 0.4752, 0.116], ["Ti", 0.941, 0.7614, 0.8032], ["O", 0.7641, 0.4359, 0.4711], ["Sc", 0.6753, 0.7905, 0.1498], ["Ti", 0.1203, 0.1995, 0.7937], ["O", 0.9442, 0.4518, 0.6405], ["O", 0.2222, 0.3429, 0.1576], ["Sc", 0.6197, 0.4091, 0.3663], ["Sc", 0.0679, 0.3481, 0.0557], ["Sc", 0.5677, 0.6879, 0.4012], ["O", 0.4487, 0.4061, 0.2604], ["O", 0.8647, 0.1887, 0.3637], ["O", 0.0084, 0.3853, 0.4139], ["Sc", 0.3189, 0.6005, 0.4625], ["O", 0.3097, 0.1319, 0.0639], ["O", 0.1162, 0.1513, 0.4194], ["O", 0.9796, 0.1597, 0.7056], ["Sc", 0.3457, 0.8317, 0.226], ["O", 0.6981, 0.291, 0.9], ["O", 0.1729, 0.3471, 0.809], ["O", 0.4792, 0.3237, 0.0386], ["Ti", 0.864, 0.2769, 0.2192], ["O", 0.6363, 0.0454, 0.3903], ["Sc", 0.3887, 0.3489, 0.4405], ["O", 0.3638, 0.6037, 0.6471], ["O", 0.5144, 0.1649, 0.2022], ["Sc", 0.1476, 0.0485, 0.0578], ["O", 0.175, 0.6873, 0.5199], ["O", 0.541, 0.8364, 0.5405], ["O", 0.0907, 0.1813, 0.9532], ["Ti", 0.5332, 0.5689, 0.6708], ["Sc", 0.6305, 0.2181, 0.0726], ["Sc", 0.3804, 0.8907, 0.5149], ["Sc", 0.8932, 0.9941, 0.7165], ["O", 0.8284, 0.0908, 0.8583], ["O", 0.5466, 0.2202, 0.6991], ["O", 0.6488, 0.6535, 0.5642], ["Ti", 0.185, 0.6588, 0.9902], ["O", 0.8919, 0.8843, 0.8883], ["Sc", 0.0012, 0.0636, 0.2933], ["Ti", 0.4607, 0.7198, 0.9683], ["O", 0.645, 0.5064, 0.0098], ["O", 0.3187, 0.2131, 0.3329], ["O", 0.3887, 0.7383, 0.3786], ["O", 0.0281, 0.2312, 0.1987], ["O", 0.1153, 0.5159, 0.993], ["O", 0.7032, 0.3477, 0.2084], ["O", 0.2047, 0.9226, 0.4673], ["O", 0.9502, 0.3479, 0.8937], ["Sc", 0.2222, 0.703, 0.7154], ["Sc", 0.8801, 0.3158, 0.5179], ["O", 0.306, 0.8594, 0.689], ["O", 0.773, 0.2825, 0.6796], ["O", 0.9528, 0.9241, 0.3877], ["O", 0.4835, 0.4347, 0.7481], ["O", 0.6926, 0.785, 0.3405], ["Ti", 0.6323, 0.3432, 0.7592], ["O", 0.3993, 0.0746, 0.5332], ["Sc", 0.8329, 0.0071, 0.0313], ["Ti", 0.3056, 0.9616, 0.8239], ["O", 0.6866, 0.5029, 0.7308], ["O", 0.6511, 0.9258, 0.7625], ["Ti", 0.5079, 0.1142, 0.3614], ["O", 0.9172, 0.4179, 0.1482], ["O", 0.4113, 0.8723, 0.9303], ["O", 0.5366, 0.663, 0.8127], ["O", 0.182, 0.9396, 0.9159], ["Ti", 0.5597, 0.9515, 0.8953], ["O", 0.1803, 0.0007, 0.2383], ["O", 0.309, 0.6646, 0.8826], ["Sc", 0.1448, 0.3059, 0.3298], ["O", 0.9453, 0.6557, 0.5128], ["Ti", 0.3646, 0.2541, 0.1497], ["O", 0.7884, 0.9288, 0.571], ["O", 0.7876, 0.735, 0.7216], ["O", 0.2199, 0.7455, 0.1272], ["O", 0.0052, 0.8541, 0.6749], ["O", 0.4487, 0.0494, 0.8091], ["Sc", 0.772, 0.9379, 0.3715], ["Sc", 0.7156, 0.6368, 0.8937], ["Ti", 0.8461, 0.2422, 0.8257], ["Sc", 0.0414, 0.8122, 0.4941], ["O", 0.4195, 0.5795, 0.054], ["Sc", 0.77, 0.5194, 0.1441], ["O", 0.787, 0.6737, 0.0738], ["O", 0.397, 0.9758, 0.3315], ["O", 0.8098, 0.1795, 0.097], ["O", 0.5413, 0.2667, 0.4385], ["O", 0.9857, 0.0104, 0.113], ["Ti", 0.6798, 0.8294, 0.6302], ["Sc", 0.0654, 0.5248, 0.5217], ["O", 0.0926, 0.7105, 0.8568], ["Sc", 0.0234, 0.4904, 0.8157], ["O", 0.1543, 0.5347, 0.6942], ["O", 0.2479, 0.1088, 0.7482]]}, "run_times": ["r²SCAN and HSE06 on the channel's crystal in our DFT code (4 atoms): 11 s on 16 vCPUs (Intel Xeon).", "melt, quench and vibrations of the glass with PET-MAD, 6 runs (108 atoms): 1,281 to 2,616 s each on 4 vCPUs (AMD EPYC, Intel Xeon).", "r²SCAN relaxation of the glass in our DFT code, 6 runs (108 atoms): 129 to 663 s each on 16 vCPUs (AMD EPYC, Intel Xeon).", "levels of the glass in our DFT code, once with HSE06 and twice with dielectric-dependent PBE0, 6 runs (108 atoms): 391 to 522 s each on 16 vCPUs (AMD EPYC, Intel Xeon).", "melt and quench of the insulator on the channel with PET-MAD, 10 runs (285 atoms): 726 to 2,627 s each on 16 vCPUs (AMD EPYC, Intel Xeon).", "r²SCAN relaxation of the stack in our DFT code, 10 runs (375 atoms): 384 to 716 s each on 16 vCPUs (AMD EPYC, Intel Xeon)."]}